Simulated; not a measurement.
{"formula": "MgScCrS4", "space_group": "Imma", "property": "phonon spectrum", "method": {"name": "harmonic phonons by finite displacements in r²SCAN", "program": "The DFT code for the forces and phonopy 4.13 for the interpolation, with our own scripts for the force constants and sums", "known_error": "In our tests of r²SCAN on magnetic insulators, mostly with a U, the highest optical frequency at Γ, without any longitudinal shift, was typically 1% from the measured one and at worst 35% (17 crystals), and the entropy, which lacks the spins' part, up to 22% too low (4)."}, "notes": ["The force constants are from frozen waves at 5 distinct wavevectors, on a superlattice that is at least 14 Å across.", "The LO–TO splitting is from Born charges and ε∞ found by perturbation theory with PBEsol+U, on the crystal as relaxed in PBEsol+U, with a U of 2.8 eV on Cr, so the longitudinal modes and the highest frequency are less sure than the rest.", "The optical frequencies at Γ are without the shift of the longitudinal modes.", "The sums over the modes are given whether or not the crystal survives to each temperature, and leave out anharmonicity, thermal expansion and the spins' part.", "An instability between the calculated wavevectors could be missed, as could a weak one to a uniform strain.", "The Debye temperature is that of a Debye spectrum with the same mean frequency, and can lie far from the usual one, which rests on the sound waves.", "The dispersion's lines are in the reciprocal axes of the conventional cell, and run from Γ up to the wave that doubles the primitive cell. A point with * is interpolated, which is least sure for the lowest branches, and can make a real mode imaginary. At ζ = 0 the longitudinal modes have their shift for that direction.", "Wavevectors q are in the reciprocal axes of the conventional cell.", "The remaining notes are on the crystal's structure and ground state.", "r²SCAN can choose the wrong magnetic order, or give one to a crystal that really has none."], "caution": "The crystal's structure or ground state is in some doubt; see the notes after the results.", "structure": {"cell": {"a": 7.35, "b": 7.394, "c": 10.421}, "sites": [["Mg", "4e", 0, 0.25, 0.6237], ["Sc", "4a", 0, 0, 0], ["Cr", "4c", 0.25, 0.25, 0.25], ["S", "8h", 0, 0.0287, 0.247], ["S", "8i", 0.2386, 0.25, 0.0162]], "relaxed_in": "r²SCAN", "starting_structure": "a calculated one from the Materials Project"}, "values": {"has_imaginary_modes": false, "highest_frequency_cm-1": 411, "optical_frequencies_at_gamma_cm-1": [106, 109, 116, 118, 129, 146, 165, 168, 175, 186, 188, 216, 222, 223, 227, 233, 258, 258, 261, 267, 268, 271, 274, 277, 284, 286, 287, 288, 288, 314, 314, 351, 351, 352, 355, 375, 376, 382, 383], "highest_longitudinal_frequency_at_gamma_cm-1": 411, "frequencies_at_zone_boundary_cm-1": {"q = (1/2, 0, 1/2)": [61, 65, 97, 103, 106, 128, 130, 141, 151, 156, 165, 173, 209, 213, 220, 222, 224, 230, 239, 242, 247, 252, 254, 262, 271, 273, 277, 283, 289, 289, 296, 302, 308, 327, 338, 346, 346, 353, 369, 382, 401, 407], "q = (0, 1/2, 1/2)": [64, 66, 93, 98, 112, 136, 138, 152, 154, 159, 166, 173, 203, 210, 212, 224, 228, 231, 238, 245, 253, 256, 262, 267, 267, 272, 276, 278, 287, 292, 297, 298, 299, 313, 349, 350, 369, 370, 370, 375, 388, 404], "q = (0, 0, 1)": [70, 96, 99, 100, 119, 129, 138, 145, 150, 162, 171, 186, 203, 210, 221, 222, 226, 230, 235, 241, 252, 253, 255, 257, 261, 261, 272, 281, 283, 286, 303, 307, 326, 337, 340, 347, 349, 363, 368, 371, 393, 395], "q = (1/2, 1/2, 0)": [87, 87, 99, 99, 139, 139, 146, 146, 154, 154, 183, 183, 186, 186, 215, 215, 230, 230, 238, 238, 253, 253, 259, 259, 267, 267, 275, 275, 284, 284, 314, 314, 329, 329, 342, 342, 353, 353, 369, 369, 394, 394]}, "dispersion_cm-1": {"(ζ, 0, 0)": {"ζ = 0": [0, 0, 0, 106, 109, 116, 118, 134, 146, 165, 168, 175, 186, 188, 216, 222, 223, 227, 233, 258, 258, 261, 267, 268, 271, 277, 284, 287, 287, 288, 288, 301, 314, 318, 351, 351, 352, 355, 375, 382, 383, 411], "ζ = 1/2*": [50, 82, 104, 106, 110, 125, 126, 139, 141, 158, 160, 177, 205, 216, 217, 219, 229, 232, 235, 239, 247, 248, 253, 262, 268, 277, 283, 284, 287, 290, 297, 301, 314, 320, 345, 347, 348, 350, 372, 384, 390, 408], "ζ = 1": [70, 96, 99, 100, 119, 129, 138, 145, 150, 162, 171, 186, 203, 210, 221, 222, 226, 230, 235, 241, 252, 253, 255, 257, 261, 261, 272, 281, 283, 286, 303, 307, 326, 337, 340, 347, 349, 363, 368, 371, 393, 395]}, "(0, ζ, 0)": {"ζ = 0": [0, 0, 0, 106, 109, 116, 118, 129, 146, 165, 168, 175, 186, 188, 216, 222, 223, 227, 233, 258, 261, 262, 267, 271, 274, 277, 284, 285, 287, 288, 288, 314, 314, 328, 351, 351, 352, 375, 376, 382, 383, 394], "ζ = 1/2*": [60, 80, 95, 106, 121, 128, 136, 140, 156, 159, 164, 174, 198, 213, 220, 224, 228, 232, 237, 239, 241, 256, 261, 262, 272, 275, 277, 279, 289, 293, 293, 297, 297, 335, 349, 356, 362, 369, 371, 381, 381, 394], "ζ = 1": [70, 96, 99, 100, 119, 129, 138, 145, 150, 162, 171, 186, 203, 210, 221, 222, 226, 230, 235, 241, 252, 253, 255, 257, 261, 261, 272, 281, 283, 286, 303, 307, 326, 337, 340, 347, 349, 363, 368, 371, 393, 395]}, "(0, 0, ζ)": {"ζ = 0": [0, 0, 0, 106, 109, 116, 118, 129, 146, 168, 171, 175, 186, 188, 216, 222, 223, 227, 233, 258, 258, 267, 268, 270, 273, 274, 277, 287, 287, 288, 288, 298, 314, 325, 351, 352, 355, 374, 375, 376, 382, 404], "ζ = 1/2*": [53, 57, 95, 100, 112, 117, 128, 139, 141, 164, 164, 167, 193, 212, 219, 224, 228, 233, 240, 255, 257, 257, 258, 263, 266, 268, 276, 278, 280, 286, 299, 304, 317, 322, 346, 352, 359, 370, 371, 374, 387, 401], "ζ = 1": [70, 96, 99, 100, 119, 129, 138, 145, 150, 162, 171, 186, 203, 210, 221, 222, 226, 230, 235, 241, 252, 253, 255, 257, 261, 261, 272, 281, 283, 286, 303, 307, 326, 337, 340, 347, 349, 363, 368, 371, 393, 395]}}, "density_of_states": {"bin_width_cm-1": 25, "percent_of_modes": [0, 1, 2, 4, 6, 8, 6, 3, 8, 11, 12, 12, 6, 5, 8, 5, 1]}, "mean_frequency_cm-1": 242, "mean_frequency_by_element_cm-1": {"Mg": 257, "Sc": 213, "Cr": 218, "S": 252}, "debye_temperature_of_the_mean_frequency_K": 465, "widest_gap_cm-1": 0, "zero_point_energy_meV_per_atom": 45.1, "vibrational_free_energy_meV_per_atom": {"50 K": 45, "100 K": 43, "200 K": 31, "298 K": 10, "600 K": -96, "1000 K": -294}, "vibrational_entropy_J_per_K_mol_atoms": {"50 K": 1.4, "100 K": 6.0, "200 K": 16.5, "298 K": 24.8, "600 K": 41.1, "1000 K": 53.6}, "isochoric_heat_capacity_J_per_K_mol_atoms": {"50 K": 3.3, "100 K": 10.7, "200 K": 19.2, "298 K": 22.0, "600 K": 24.2, "1000 K": 24.7}, "isochoric_specific_heat_at_298_K_J_per_g_K": 0.618, "mean_on_site_force_constant_N_per_m": {"Mg": 107, "Sc": 146, "Cr": 166, "S": 134}, "rms_displacement_along_one_axis_at_298_K_Å": {"Mg": 0.097, "Sc": 0.095, "Cr": 0.082, "S": 0.089}, "rms_displacement_along_one_axis_at_0_K_Å": {"Mg": 0.057, "Sc": 0.048, "Cr": 0.043, "S": 0.05}, "rms_displacement_by_axis_at_298_K_Å": {"Mg": {"a": 0.095, "b": 0.1, "c": 0.096}, "Sc": {"a": 0.098, "b": 0.09, "c": 0.096}, "Cr": {"a": 0.079, "b": 0.084, "c": 0.082}, "S": {"a": 0.087, "b": 0.091, "c": 0.089}}}, "ground_state": {"method": "r²SCAN", "program": "dft", "energy_above_hull_meV_per_atom": 27, "magnetic_order": "antiferromagnetic"}, "notes_on_the_results": {"notes": ["The zone's boundary is listed only where a wave doubles the cell. The softest mode there has 52% of its kinetic energy on S and 36% on Sc, and moves the atoms mostly along b.", "The spectrum has no gap wider than 6 cm⁻¹.", "The forces are those of its calculated antiferromagnetic order at 0 K.", "The remaining notes are on the crystal's structure and ground state.", "Without a U, the gap in r²SCAN of a compound with moments on an open d shell can be several times too narrow."]}, "run_times": {"this_property": ["r²SCAN single point, 65 runs (spin-polarised): from 32 s (28 atoms, 64 k-points) to 3.0 min (56 atoms, 32 k-points) on 16 vCPUs (AMD EPYC), summing to 1.7 h.", "PBEsol+U single point, 2 runs (28 atoms, spin-polarised): 42 s (3×3×3 k-mesh) and 57 s (72 k-points) on 4 vCPUs (Intel Xeon).", "PBEsol+U relaxation (28 atoms, 3×3×3 k-mesh, spin-polarised, 6 steps): 54 s on 4 vCPUs (AMD EPYC).", "PBEsol+U single point with band energies, 3 runs (28 atoms, 72 k-points, spin-polarised): from 18 s (bands at 7 k-points) to 21 s (bands at 43 k-points) on 16 vCPUs (AMD EPYC), summing to 59 s.", "PBEsol+U DFPT permittivity and Born charges with their ground state (28 atoms, 36 k-points, further k-points of its own for the field's response, spin-polarised): 4.5 min on 16 vCPUs (AMD EPYC).", "phonopy, phonon spectrum and thermal properties from given force constants (14 atoms): 5 s on 4 vCPUs (AMD EPYC).", "phonopy, phonon density of states from given force constants (14 atoms): 3 s on 4 vCPUs (AMD EPYC).", "phonopy, phonon dispersion from given force constants (14 atoms): 3 s on 4 vCPUs (AMD EPYC).", "Together these used 28 vCPU-hours."]}}